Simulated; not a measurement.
{"formula": "Ca3MgGa3", "space_group": "Cmcm", "property": "orbital make-up of the electronic states", "method": {"name": "r²SCAN, with Löwdin's projections of the states", "program": "our DFT code", "known_error": "In our tests on 61 crystals, our DFT code and VASP agreed within 0.05 eV on a centre and 1 point on a share nine times in ten, but another choice of orbitals often changes a share by 10 to 60% of itself, and typically moves a centre by 0.1 eV, or by 0.3 for an early metal's d and 0.7 for a metal's p."}, "notes": ["Our DFT code projects the states on free atoms' orbitals, made orthogonal by Löwdin's method, and our own script averages over energy, so counts and shares are approximate.", "A shell's centre is the mean energy of the middle 80% of its filled states, over all its element's atoms, and its marks are the means around their 10% and 90% points. Its count includes its share of the bonds, so a formally empty shell has one too.", "Energies are from the Fermi level, and states are counted down to −17 eV. A shell may have gaps between its marks, so its centre is a mean and needn't be a level. Weight in a distant band can pull a mark far out, and the centre too.", "Densities of states are of both spins, and are converged to about 5%, except beside narrow peaks and in dips. Those at the Fermi level are averaged over about 0.1 eV, so beside a steep edge they take in its tail.", "The rest of the states lies in shells that aren't named, such as most elements' outer s, or in no orbital, as between the atoms. Most metals' empty p shells aren't projected on, so their neighbours' counts and shares take in part of that weight.", "The empty d shell of Ca is projected on for the shares, and not for the counts.", "The d shell of Ca is wide enough to take in part of the neighbours' states, so its weight at the Fermi level can be too high."], "values": {"filled_shells": {"Ga 4s": {"electrons_per_atom": 1.5, "centre_eV": -6.0, "lower_mark_eV": -7.9, "upper_mark_eV": -2.5}, "Ga 4p": {"electrons_per_atom": 3.1, "centre_eV": -1.7, "lower_mark_eV": -5.0, "upper_mark_eV": -0.3}}, "states_at_the_fermi_level_per_eV_per_atom": 0.59, "mean_states_per_eV_per_atom_in_ranges_from_the_fermi_level": {"−1.5 to 0 eV": 0.58, "−0.3 to 0 eV": 0.6, "0 to 0.3 eV": 0.59, "0 to 1.5 eV": 0.56}, "shares_at_the_fermi_level_percent": {"Ga 4p": 55, "Ca 3d": 33, "Ga 4s": 3, "the rest": 9}, "states_at_the_fermi_level_per_eV_per_atom_of_its_element": {"Ca 3d": 0.46, "Ga 4s": 0.035, "Ga 4p": 0.76}}, "structure": {"cell": {"a": 4.521, "b": 11.071, "c": 14.325}, "sites": [["Ca", "4c", 0, 0.0068, 0.25], ["Ca", "8f", 0, 0.2879, 0.107], ["Mg", "4a", 0, 0, 0], ["Ga", "4c", 0, 0.7135, 0.25], ["Ga", "8f", 0, 0.4172, 0.5979]], "relaxed_in": "r²SCAN", "starting_structure": "a calculated one from the Alexandria database"}, "ground_state": {"method": "r²SCAN", "program": "our DFT code", "energy_above_hull_meV_per_atom": 40, "magnetic_order": "none"}, "notes_on_the_results": {"notes": ["Within 1.5 eV of the Fermi level the density of states, per eV and atom and averaged over about 0.1 eV, is highest (0.74) at +0.60 eV. It stays above half of that from −2.23 to +0.97 eV, which reaches beyond those 1.5 eV. Within 1.5 eV of the Fermi level it is lowest (0.36) at +1.05 eV."]}, "run_times": {"this_property": ["Our DFT code, r²SCAN single point with density of states, 2 runs (14 atoms, 243 k-points, 1,280-point k-mesh for the density of states): 54 to 84 s each on 16 vCPUs (Intel Xeon).", "Of these, the runs added for the analysis of the shells (methods run: r²SCAN) used 14 vCPU-minutes.", "Of these, the runs added for the analysis of the Fermi level (methods run: r²SCAN) used 22 vCPU-minutes.", "A calculation may also rest on runs that weren't added for it."]}}